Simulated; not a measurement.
{"formula": "SrZnIn", "space_group": "P-6m2", "property": "relaxed structure and formation energy", "method": {"name": "r²SCAN", "program": "dft", "known_error": "On alloys and other crystals with few anions or none in our tests, it missed measured formation enthalpies by 0.05 eV per atom and volumes by 1.5% on average. Its competing phases and elements may have used any of our builds. Put on one zero, their energies agreed within 0.13 meV per atom in nine of ten, but about one magnetic run in fifty ended in another state."}, "notes": ["A learned potential took the relaxation's first steps, and DFT finished it. No distortion of lower symmetry was looked for, except any that an order of spins or orbitals brings, so the crystal may be unstable against one.", "The hull is built from a list of measured and predicted phases of these elements, in the same method. Most of those were relaxed by a learned potential and then loosely by DFT, which in a few left the potential's cell as it was.", "The states at the Fermi level are averaged over about 0.1 eV.", "The formation energy is relative to fcc Sr (ferromagnetic in r²SCAN, unlike the real metal; the moments lower that metal by about 8 meV per Sr atom), hcp Zn and tetragonal In."], "caution": "Some of these results are doubtful; see the notes after them.", "structure": {"cell": {"a": 4.823, "c": 4.081}, "sites": [["Sr", "1a", 0, 0, 0], ["Zn", "1d", "1/3", "2/3", 0.5], ["In", "1f", "2/3", "1/3", 0.5]], "relaxed_in": "r²SCAN", "before_relaxation": {"source": "a calculated one from the Alexandria database", "space_group": "P-6m2", "cell": {"a": 4.88, "c": 4.05}, "sites": [["Sr", "1a", 0, 0, 0], ["Zn", "1d", "1/3", "2/3", 0.5], ["In", "1f", "2/3", "1/3", 0.5]]}}, "values": {"formation_energy_eV_per_atom": -0.434, "energy_above_hull_meV_per_atom": 20, "cohesive_energy_eV_per_atom": 2.32, "band_gap_eV": 0.0, "states_at_fermi_level_per_eV_per_atom": 0.44, "unenhanced_sommerfeld_coefficient_mJ_per_K2_per_mol_of_atoms": 1.04, "density_g_per_cm3": 5.41, "volume_Å3_per_atom": 27.41, "magnetic_order": "none", "dimensions_of_bonding": 3, "is_polar": false, "nearest_neighbours_Å": {"Zn–In": 2.78, "Sr–Zn": 3.45}, "neighbours": {"Sr": "6 Zn at 3.45 Å, 6 In at 3.45 Å and 2 Sr at 4.08 Å", "Zn": "3 In at 2.78 Å and 6 Sr at 3.45 Å", "In": "3 Zn at 2.78 Å and 6 Sr at 3.45 Å"}, "lowest_mixture_of_other_formulas": [{"formula": "SrIn", "space_group": "Fdd2", "share_of_atoms": 0.4, "formation_energy_eV_per_atom": -0.564, "structure_is_from": "the Materials Project"}, {"formula": "SrZn5", "space_group": "Pnma", "share_of_atoms": 0.4, "formation_energy_eV_per_atom": -0.26, "structure_is_from": "the Materials Project"}, {"formula": "SrIn2", "space_group": "P6_3/mmc", "share_of_atoms": 0.2, "formation_energy_eV_per_atom": -0.621, "structure_is_from": "the Materials Project"}], "energy_above_that_mixture_meV_per_atom": 20}, "notes_on_the_results": {"notes": ["Another structure of this formula, one from OQMD in space group Pnma, lies 16 meV per atom below the crystal. That structure has a formation energy of −0.450 eV per atom and 26.5 Å³ per atom, and is listed with 12 atoms in its primitive cell. On its own mesh of k-points, that structure's gap is zero in r²SCAN.", "No lower state came from starting with parallel spins."]}, "run_times": {"relaxation_and_ground_state": ["The learned potential PET-MAD, first guess at the structure, which DFT may not use (3 atoms): 20 s on 4 vCPUs (AMD EPYC).", "r²SCAN single point, 4 runs (3 atoms): from 5 s (576 k-points, light settings) to 12 s (576 k-points, spin-polarised, light settings) on 4 vCPUs (Intel Xeon), summing to 37 s.", "r²SCAN relaxation (3 atoms, 576 k-points, 3 steps): 14 s on 4 vCPUs (Intel Xeon).", "r²SCAN relaxation (3 atoms, 3,136 k-points, 4 steps): 11 s on 16 vCPUs (Intel Xeon).", "r²SCAN single point with band energies (3 atoms, 640 k-points, bands at 224 k-points): 15 s on 4 vCPUs (Intel Xeon).", "Together these used 8.7 vCPU-minutes."]}}